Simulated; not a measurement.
{"formula": "NaTaO3", "space_group": "Pnma", "property": "lattice thermal conductivity", "of": {"temperature_K": 600}, "method": {"name": "the phonons' Boltzmann equation with three-phonon, four-phonon and isotope scattering, and wave-like tunnelling between branches, on forces from r²SCAN", "program": "The DFT code, phono3py 4.13 and FourPhonon 1.3, with our own scripts for the force constants", "known_error": "In our test of r²SCAN near 300 K on 7 crystals with such strongly damped phonons, it was typically a factor of 1.4 from the measured value, and mostly too low."}, "notes": ["The conductivity is a mean over directions, for the perfect lattice as it is at 0 K, whether or not that survives to this temperature.", "The force constants were fitted to the forces in 70 randomly displaced supercells, with Born charges found by perturbation theory with r²SCAN.", "The strongest bonds set the cubic forces' share, which says little of a loosely held atom.", "The carriers' medians are weighted by the heat that each mode carries, and that of the free path needn't be the product of the other two. These medians follow whichever modes still carry the heat, so more scattering can raise them.", "Branches are counted from the lowest at each wavevector.", "The phonons' mesh has 315 wavevectors, and a listed mode's share of the heat is that of all its equivalent wavevectors together. The modes nearest Γ also stand for the longer waves that the mesh misses, so their shares, and those of the lowest frequencies, depend on the mesh. The four-phonon rates are sampled at random, so the lifetime and share of a mode that is scattered mostly that way can be far off.", "Tunnelling between branches is in the conductivity, and is left out of the shares of the heat and of the medians.", "Wavevectors q are in the reciprocal axes of the conventional cell.", "The values leave out spin–orbit coupling.", "The remaining notes are on the crystal's structure and ground state.", "In a wide-gap oxide of Ti, V, Nb, Ta, Mo or W, the gap in r²SCAN is typically 0 to 15% below the measured edge of absorption, by our tests.", "With spin–orbit coupling a gap in r²SCAN is usually too narrow, so it needn't be nearer the real one than the gap without."], "caution": "Some of these results are doubtful; see the notes after them.", "values": {"conductivity_W_per_m_K": 2.7, "conductivity_by_axis_W_per_m_K": {"a": 2.7, "b": 2.6, "c": 2.8}, "isotopically_pure_conductivity_W_per_m_K": 2.7, "conductivity_in_100_nm_grains_W_per_m_K": 2.6, "conductivity_by_axis_within_one_100_nm_grain_W_per_m_K": {"a": 2.6, "b": 2.5, "c": 2.7}, "frequency_below_which_heat_is_carried_in_100_nm_grains_cm-1": {"50%": 95, "90%": 379}, "percent_of_heat_by_the_lowest_three_branches_in_100_nm_grains": 38, "lattice_thermal_diffusivity_mm2_per_s": 0.81, "isochoric_heat_capacity_MJ_per_m3_K": 3.31, "heat_carriers": {"median_free_path_nm": 3.0, "median_speed_km_per_s": 2.9, "median_lifetime_ps": 0.99, "percent_of_heat_capacity_that_carries_half_the_heat": 4.3}, "frequency_below_which_heat_is_carried_cm-1": {"50%": 94, "90%": 378}, "percent_of_heat_by_frequency_cm-1": {"0 to 100": 55, "100 to 200": 18, "200 to 300": 9, "300 to 400": 10, "400 to 500": 2, "500 to 600": 4, "over 600": 2}, "percent_of_heat_by_branch": {"1": 14, "2": 14, "3": 12, "4": 11, "5": 7, "6": 6, "7 to 60": 37}, "modes_that_carry_the_most_heat": [{"branch": 3, "at": "q = (0, 0, 1/9)", "equivalent_wavevectors": 2, "frequency_cm-1": 40, "speed_km_per_s": 5.7, "lifetime_ps": 5.2, "percent_of_heat": 1.6}, {"branch": 1, "at": "q = (0, 0, 1/9)", "equivalent_wavevectors": 2, "frequency_cm-1": 22, "speed_km_per_s": 2.8, "lifetime_ps": 14, "percent_of_heat": 1.1}, {"branch": 2, "at": "q = (1/7, 0, 1/9)", "equivalent_wavevectors": 4, "frequency_cm-1": 35, "speed_km_per_s": 2.8, "lifetime_ps": 6.1, "percent_of_heat": 1.1}, {"branch": 3, "at": "q = (0, 1/5, 1/9)", "equivalent_wavevectors": 4, "frequency_cm-1": 61, "speed_km_per_s": 5.1, "lifetime_ps": 1.8, "percent_of_heat": 1.0}, {"branch": 4, "at": "q = (1/7, 1/5, 1/9)", "equivalent_wavevectors": 8, "frequency_cm-1": 79, "speed_km_per_s": 4.6, "lifetime_ps": 1.1, "percent_of_heat": 1.0}, {"branch": 6, "at": "q = (3/7, 1/5, 1/3)", "equivalent_wavevectors": 8, "frequency_cm-1": 104, "speed_km_per_s": 5.6, "lifetime_ps": 0.98, "percent_of_heat": 0.9}, {"branch": 1, "at": "q = (0, 1/5, 0)", "equivalent_wavevectors": 2, "frequency_cm-1": 27, "speed_km_per_s": 2.7, "lifetime_ps": 9.3, "percent_of_heat": 0.9}, {"branch": 1, "at": "q = (1/7, 1/5, 1/9)", "equivalent_wavevectors": 8, "frequency_cm-1": 43, "speed_km_per_s": 2.6, "lifetime_ps": 3.4, "percent_of_heat": 0.9}], "heat_capacity_weighted_anharmonic_linewidth_percent_of_frequency": 7.8, "cubic_forces_at_classical_thermal_displacements_percent_of_harmonic": 20, "four_phonon_percent_of_heat_carrying_phonons_scattering": 23, "tunnelling_percent_of_conductivity": 37}, "structure": {"cell": {"a": 5.522, "b": 7.77, "c": 5.455}, "sites": [["Na", "4c", 0.0258, 0.25, 0.5047], ["Ta", "4a", 0, 0, 0], ["O", "4c", -0.0139, 0.25, 0.0693], ["O", "8d", 0.2129, 0.5355, 0.2881]], "relaxed_in": "r²SCAN", "starting_structure": "a measured one from the Crystallography Open Database"}, "ground_state": {"method": "r²SCAN", "program": "dft", "energy_above_hull_meV_per_atom": 0, "magnetic_order": "none"}, "notes_on_the_results": {"notes": ["The conductivity would be 21% higher without four-phonon scattering, and 1% lower in the relaxation-time approximation.", "Our own correction for the longest sound waves, which phono3py's mesh samples poorly, gives 4% of the conductivity.", "The grains' walls are taken to scatter every phonon. The conductivity in grains includes 1.0 W/(m K) of tunnelling, which was calculated again with the walls' scattering added to the modes' widths. The values by axis within one grain include tunnelling.", "Tunnelling isn't calculated again for the mean values without four-phonon scattering and with one isotope of each element, but is held at 1.0 W/(m K).", "By the fitted force constants, the lowest optical mode at Γ is 62 cm⁻¹, moving the atoms mostly along a, with 98% of its kinetic energy on Ta; and the lowest mode of the waves that double the cell, at q = (0, 1/2, 0), is 52 cm⁻¹, moving the atoms mostly along c, with 89% of its kinetic energy on Ta. A mode can be low because its atoms are heavy, so these shares needn't show which atom is held most loosely.", "At 600 K its phonons are strongly damped. Heat then also shifts their frequencies, which is left out, and can change the value by a third or more.", "A separate calculation of its harmonic spectrum, by frozen waves, found no imaginary mode at its own wavevectors."]}, "run_times": {"this_property": ["Drawing of randomly displaced supercells: 2 s on 4 vCPUs (Intel Xeon).", "r²SCAN single point, 68 runs: from 9 s (80 atoms, 4 k-points) to 22 s (100 atoms, 4 k-points) on 16 vCPUs, summing to 16 min.", "r²SCAN single point, 6 runs (60 atoms, 6 k-points): 21 to 28 s each on 4 vCPUs (AMD EPYC), summing to 2.5 min.", "r²SCAN DFPT permittivity and Born charges with their ground state (20 atoms, 36 k-points, further k-points of its own for the field's response): 27 s on 16 vCPUs (AMD EPYC).", "phono3py and FourPhonon, phonon Boltzmann transport with three-phonon scattering and randomly sampled four-phonon processes, after a fit of force constants to given forces (20 atoms, 315 three-phonon q-points): 6.7 min on 16 vCPUs (Intel Xeon).", "Together these used 6.3 vCPU-hours."]}}